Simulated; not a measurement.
{"formula": "Fe4ZnN", "space_group": "C2/c", "property": "orbital make-up of the electronic states", "method": {"name": "r²SCAN, with Löwdin's projections of the states", "program": "our DFT code", "known_error": "In our tests on 61 crystals, our DFT code and VASP agreed within 0.05 eV on a centre and 1 point on a share nine times in ten, but another choice of orbitals often changes a share by 10 to 60% of itself, and typically moves a centre by 0.1 eV, or by 0.3 for an early metal's d and 0.7 for a metal's p."}, "notes": ["Our DFT code projects the states on free atoms' orbitals, made orthogonal by Löwdin's method, and our own script averages over energy, so counts and shares are approximate.", "A shell's centre is the mean energy of the middle 80% of its filled states, over all its element's atoms, and its marks are the means around their 10% and 90% points. Its count includes its share of the bonds, so a formally empty shell has one too.", "What a shell has below the lowest energy that is counted, as in the 2s bands of N, O and F, is left out, so its count can be short.", "In our tests against measurement (in arXiv:1505.05245 and arXiv:2007.11150), r²SCAN put the d states of Zn and Cd 1.6 to 3.2 eV too high.", "Energies are from the Fermi level, and states are counted down to −12 eV, or −17 for Zn 3d. A shell may have gaps between its marks, so its centre is a mean and needn't be a level. Weight in a distant band can pull a mark far out, and the centre too.", "Densities of states are of both spins, and are converged to about 5%, except beside narrow peaks and in dips. Those at the Fermi level are averaged over about 0.1 eV, so beside a steep edge they take in its tail.", "The rest of the states lies in shells that aren't named, such as most elements' outer s, or in no orbital, as between the atoms. Most metals' empty p shells aren't projected on, so their neighbours' counts and shares take in part of that weight.", "The remaining notes are on the crystal's structure and ground state.", "r²SCAN can give a metal moments that are too large, or that the real one lacks, and can choose the wrong order."], "structure": {"cell": {"a": 11.594, "b": 4.741, "c": 5.13, "beta": 108.27}, "sites": [["Fe", "8f", 0.0919, 0.0864, 0.9574], ["Fe", "8f", 0.2032, 0.4061, 0.6376], ["Zn", "4e", 0, 0.4093, 0.25], ["N", "4c", 0.25, 0.25, 0]], "relaxed_in": "r²SCAN", "starting_structure": "a calculated one from the Alexandria database"}, "values": {"filled_shells": {"Fe 3d": {"electrons_per_atom": 6.7, "centre_eV": -2.9, "lower_mark_eV": -5.5, "upper_mark_eV": -0.9}, "Zn 3d": {"electrons_per_atom": 10.0, "centre_eV": -7.6, "lower_mark_eV": -8.0, "upper_mark_eV": -7.1}, "N 2p": {"electrons_per_atom": 4.4, "centre_eV": -6.78, "lower_mark_eV": -8.4, "upper_mark_eV": -2.3}}, "states_at_the_fermi_level_per_eV_per_atom": 0.55, "mean_states_per_eV_per_atom_in_ranges_from_the_fermi_level": {"−1.5 to 0 eV": 0.66, "−0.3 to 0 eV": 0.52, "0 to 0.3 eV": 0.57, "0 to 1.5 eV": 0.77}, "shares_at_the_fermi_level_percent": {"Fe 3d": 80, "N 2p": 9, "the rest": 11}, "states_at_the_fermi_level_per_eV_per_atom_of_its_element": {"Fe 3d": 0.66, "Zn 3d": 0.013, "N 2p": 0.29}}, "ground_state": {"method": "r²SCAN", "program": "our DFT code", "energy_above_hull_meV_per_atom": 80, "magnetic_order": "ferromagnetic"}, "notes_on_the_results": {"notes": ["Within 1.5 eV of the Fermi level the density of states, per eV and atom and averaged over about 0.1 eV, is highest (1.01) at −1.45 eV. Within 1.5 eV of the Fermi level it is lowest (0.49) at −0.15 eV."]}, "run_times": {"this_property": ["Our DFT code, r²SCAN single point with density of states (12 atoms, 448 k-points, 3,150-point k-mesh for the density of states, spin-polarised): 2.1 min on 16 vCPUs (AMD EPYC)."]}}